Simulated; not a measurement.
{"film": "amorphous In–Zn oxide (In:Zn = 5:1)", "defect": "an oxygen vacancy", "method": "Plane-wave PAW DFT in VASP 6.6.1, with the potentials In_d, Ga_d_GW, Zn, O and H, at 450 eV, in a periodic amorphous cell of about 72 metal atoms, made self-consistent at the one k-point (¼, ¼, ¼). Each run begins with a rough one in PBEsol, which in a charged cell gives a BRMIX warning, as it starts from neutral atoms. Every run is a single point at a structure that r²SCAN relaxed in our DFT code, in a cell that a learned potential had quenched. A defect's structure is a minimum from a search about one site. It needn't be the lowest there, nor its charge the stable one. The cell has one defect for about 100 O, and a uniform background cancels any charge. Its O are matched to the perfect film's by the least movement, which also names any vacant site, and a distance from the defect is from the nearest of that site and its H. r²SCAN and LAK are meta-GGAs, and HSE06 is a screened hybrid. A shift is a core electron's binding energy, as XPS sees it, less its element's mean in the perfect cell. An initial-state shift has no hole, and is that of the depth of r²SCAN's 1s level, for the metals too. A shift with the hole comes from the cost in total energy of taking an electron from one atom's O 1s, In 3d, Ga 2p or Zn 2p shell and out of the cell, while the valence electrons relax, without spin, and the atoms and the other core electrons are held. That cost less the 1s level's depth is set against its mean over eight O, or two atoms of that metal, drawn at random from the perfect cell, and the difference is added to the initial-state shift. A defect's cell is aligned with the perfect one on the levels of the half of the atoms that lie furthest from the defect. The atoms described are any hydroxyl's O, the nearest metal to any H on metal and, where electrons are trapped, the nearby metal or pair of metals whose spheres gain most s electrons in r²SCAN. Beside an H, those must also match the metals that hold the electrons in our DFT code. If that leaves no O or no metal, the most changed one is added, which is that within 4 Å whose 1s level the defect moves most, up or down. In, Ga and Zn count as bonded to O within 2.65, 2.35 and 2.5 Å, and to H within 2.45, 2.2 and 2.25, and H to O within 1.3.", "film's_making": "The film is modelled by 7 cubic, periodic and stoichiometric cells of 174 atoms, with no surface and no hydrogen of their own. A learned potential cooled each from a melt, at 30 K/ps from 1,900 to 700 K, at no pressure. Most compositions were cooled more slowly, but those like this one then tend to crystallise. 1 more of this film's cells was dropped for beginning to crystallise. r²SCAN relaxed the cells to zero pressure, though a cube keeps a shear stress of about 1 GPa, and aged them: it put a vacancy (neutral, and +2) or a proton at each O, or a hydride beside each metal atom, relaxed, undid that and relaxed again, and kept any form that was over 0.04 eV lower with no O–O or metal–metal bond. A wider search can still find lower ones. A sputtered or ALD film isn't made so, and its structure may differ.", "known_errors": "An initial-state shift can have the wrong sign beside a defect: in our first 450 or so defects, r²SCAN's hole added 0.4 to 1.0 eV at a hydroxyl, and took 0.3 to 1.0 eV from a metal with trapped electrons, 0.2 ± 0.1 from a hydride's metal and 0.1 ± 0.2 from an O beside a vacancy. Beside a charged defect that was alone, with no free carriers, the shifts would be roughly 0.2 eV higher for each positive charge and lower for each negative one, which can be 100% of them, and that isn't added. The few drawn atoms leave the zero of the shifts with a hole unsure by about 0.04 eV, or 8% of a shift of 0.5 eV. In five defects' cells, a cutoff of 600 eV or four k-points moved r²SCAN's shifts by at most 0.01 eV, or 2% of their mean size. Between gases, such shifts were within about 5% of those of PySCF with all electrons, though each metal had only two or three gases. No larger cell was tried, and no second code has repeated a film.", "lab_check": "Against hydroxyls' measured O 1s shifts in eight crystalline hydroxides and oxyhydroxides, r²SCAN's were 14% (0.16 eV) off on average, mostly too small, which passes our bar of 25%. LAK's and HSE06's were 12% off. In amorphous InGaZnO₄, ZnGa₂O₄ and ZnAl₂O₄, seven separations of O 1s from a metal's line, less the same in that metal's own oxide, were 92% (0.23 eV) off in r²SCAN, which misses that bar, though the sources themselves scatter by 0.1 to 0.3 eV. The shifts of metal–metal bonds in GaSe and InSe had the right sign and were 33% too small, but are too few for a test. No shift at a vacancy or a hydride was checked.", "series": "XPS shifts: oxygen vacancies in amorphous In–Zn oxide (In:Zn = 5:1)", "cell": {"name": "cell 3, site 94", "atoms_with_no_defect": "In60 Zn12 O102", "side_Å": 13.24, "film's_density_g/cm³": 6.63}, "charge": "+2", "metals_about_the_vacant_site_in_the_perfect_film": "In4", "atoms_within_4_Å_of_the_defect_or_described_below,_by_their_numbers_in_this_cell,_xyz_in_Å": "the vacant site: 0.00 0.00 0.00; O 110: -0.92 -2.09 -0.21; In 6: 0.98 -2.13 0.46; In 52: 2.04 1.11 -0.63; O 128: 1.56 1.14 1.45; In 36: -2.11 -0.79 -1.20; O 105: 0.51 2.35 -0.98; In 4: -1.15 2.40 0.31; O 168: -2.60 0.95 0.08; O 87: 2.49 -0.90 -0.86; O 140: -1.59 0.79 -2.42; O 106: -2.02 -1.47 2.38; O 127: 2.56 -1.68 1.77; In 9: -1.35 0.19 3.37; O 155: 0.36 -3.27 2.20", "atoms": [{"line": "O 1s of atom 128", "is": "the most changed O within 4 Å", "neighbours_(and_how_many_O_each_metal_has)": "In at 2.11 Å (5 O), In at 2.12 Å (6 O), In at 2.13 Å (4 O)", "from_the_defect_Å": 2.41, "in_the_perfect_film": "In at 2.03 Å (6 O), In at 2.04 Å (5 O), In at 2.10 Å (5 O)", "moved_from_there_Å": 0.39, "initial-state_shift_in_r²SCAN_eV": 0.3, "of_which_the_change_from_the_perfect_film_eV": 0.67, "shift_with_the_hole_eV": {"r²SCAN": 0.29, "LAK": 0.34, "HSE06": 0.33}}, {"line": "In 3d of atom 52", "is": "the most changed metal within 4 Å", "neighbours": "O at 2.01, 2.07, 2.08 and 2.13 Å; nearest metal In at 3.42 Å", "from_the_defect_Å": 2.41, "in_the_perfect_film": "O at 2.09, 2.10, 2.10, 2.18 and 2.18 Å; nearest metal In at 3.22 Å", "moved_from_there_Å": 0.21, "initial-state_shift_in_r²SCAN_eV": 0.46, "of_which_the_change_from_the_perfect_film_eV": 0.52, "shift_with_the_hole_eV": {"r²SCAN": 0.42, "LAK": 0.41, "HSE06": 0.49}}], "other_atoms_within_4_Å": {"columns": "the atom (and its neighbours), its distance from the defect in Å, its initial-state shift in r²SCAN, and the change in that from the perfect film, in eV", "rows": ["O 110 (In3, was In4) 2.29 -0.03 0.27", "In 6 (5 O) 2.38 -0.07 0.04", "In 36 (5 O, was 6 O) 2.56 -0.44 -0.04", "O 105 (In3, was In4) 2.60 0.10 0.19", "In 4 (5 O, was 6 O) 2.68 0.41 -0.07", "O 168 (In3, was In4) 2.77 0.10 0.33", "O 87 (In4, was In3) 2.78 0.56 0.58", "O 140 (In3) 3.00 -0.24 0.16", "O 106 (In3Zn, was In2Zn) 3.45 0.07 -0.19", "O 127 (In4) 3.54 0.15 0.06", "In 9 (5 O) 3.64 0.48 -0.05", "O 155 (In4) 3.95 -0.01 -0.08"]}, "initial-state_shifts_in_r²SCAN_of_the_cell's_101_O": {"mean_change_from_the_perfect_film_of_the_9_within_4_Å_eV": 0.22, "greatest_eV": {"here": 0.76, "at_the_same_sites_in_the_perfect_film": 0.75}, "number_over_+0.8_eV": {"here": 0, "at_the_same_sites_in_the_perfect_film": 0}}, "rough_addition_to_the_shifts_beside_the_defect_if_it_were_alone,_with_no_background_or_free_carriers,_as_a_point_charge_in_the_film's_calculated_static_permittivity_eV": 0.33, "mean_seconds_for_one_hole_on_16_vCPUs,_with_the_last_two_starting_from_r²SCAN's_orbitals": {"the start in PBEsol": 233, "r²SCAN": 356, "LAK": 440, "HSE06": 2283}, "run_times": ["r²SCAN ground state, with core levels and field gradients, in VASP, 2 runs (173 to 174 atoms): 525 to 604 s each on 16 vCPUs (AMD EPYC, Intel Xeon).", "single points with a core hole in r²SCAN, then LAK, then HSE06, in VASP, 2 runs (173 atoms): 2,986 to 3,641 s each on 16 vCPUs (Intel Xeon).", "LAK ground state, with core levels and field gradients, in VASP (173 atoms): 1,076 s on 16 vCPUs (AMD EPYC).", "HSE06 ground state, with core levels and field gradients, in VASP (173 atoms): 2,662 s on 16 vCPUs (AMD EPYC)."]}